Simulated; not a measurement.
{"pair": "Mg–Hf", "atomic_numbers": [12, 72], "series": ["Short-range repulsion between Mg and another atom", "Short-range repulsion between Hf and another atom"], "about": "The energy of two neutral atoms as they're pushed together, over that of the separate atoms in the same method. It sets how an ion scatters and slows in plasma etching, sputtering and implantation. Each value is that of the lowest electronic state found with the nuclei at rest. A real collision can be too fast to stay in that state, and can eject electrons, and in a solid the neighbours change the last few eV.", "method": "All-electron calculations in PySCF, spin-unrestricted, with scalar relativity (spin-free X2C), Gaussian nuclei, density fitting and no spin–orbit coupling. The basis is Dyall's uncontracted all-electron triple-zeta one, to which we added even-tempered diffuse functions, and d and f functions in its gaps. It has no counterpoise correction. Of the functionals, r²SCAN is the main one, and only ωB97M-V has a term for dispersion.", "search": "At each distance r²SCAN searched the spins and the numbers of filled σ, π, δ and φ orbitals, in the like double-zeta basis, with real orbitals and the symmetry C2v. It moved one electron at a time, tried the neighbouring distances' configurations and orbitals, and tried opposite spins on the two atoms. The other methods ranked up to twelve of its configurations within 2 eV of its lowest, in that basis. Its own lowest few and each of theirs were then run in the triple-zeta basis, where each method gives its lowest. They all start from r²SCAN's orbitals, so they can miss a state that it puts higher or lacks, as where Hartree–Fock would part the two spins further, or slide into another of the same symmetry. No solution's stability was tested, so one may be a saddle point, and too high. For each free atom, up to eight within 2 eV were run in every method. A d-block atom was also run from every high-spin filling of its s and d orbitals, and of their hybrids. Under about 100 eV, Hartree–Fock then made a like search of its own for the pair, and gives the lower of its two results. MP2 and CCSD(T) weren't run on that search's states.", "correlated_methods": "CCSD(T) is unrestricted MP2 in the triple-zeta basis, plus the difference between CCSD(T) and MP2 in the double-zeta one, without its highest empty orbitals. For the pair it's the lowest over the configurations that are lowest in r²SCAN, ωB97M-V or MP2. A run with an amplitude over 0.6 has broken down, and isn't counted, for the pair or for an atom. CCSD(T) also needs the same Hartree–Fock determinant in both bases. So under 100 eV it isn't given where a jump in the difference between their MP2 correlation energies suggests otherwise, as at about 0.2% of points. MP2 and CCSD(T) correlate the outer 36 of the 84 electrons, and are given only at distances where a gap still lies between those and the rest. In MP2 tests of four heavy pairs that freeze shallow shells, that raised the repulsion by up to 4% at 20 to 110 eV, and by up to 16% at a few eV.", "formulas": "ZBL, Kr–C and Molière aren't calculations of this pair. They're the general screened Coulomb formulas that simulators of sputtering and implantation use, with the last two on Firsov's screening length, as in SDTrimSP's manual (Mutzke et al., report IPP 2019-02).", "numerical_checks": "A sample of 89 pairs was searched again, about twice as widely. Atoms with open d shells are the hardest to search, and there is one such atom in 39 of those pairs, and two in 14. Of the sample's 1845 distances, the second search was over 0.05 eV lower at 5 (at worst by 0.08 eV, for Mg–La at 2.2 Å, or 4% of its energy of 2.11 eV), and the first at 4 (at worst by 0.12 eV, for Br–Zr at 2 Å, or 7.1% of its energy of -1.67 eV). At 24 test geometries of 12 pairs, a much finer grid, exact integrals on the same density, and dropping fewer nearly dependent functions each moved r²SCAN's repulsion by at most 0.004 eV, and at most 0.7%.", "lab_check": "This sort of pair hasn't been checked against measurements, which we have only for pairs of noble gases. Pairs of noble gases missed our check against 26 curves of 14 pairs, which were fitted to the scattering of fast beams between 1954 and 1974, and mostly come from one review (Leonas, Sov. Phys. Usp. 15, 266 (1973)). At the middles of those curves, from 0.4 to 78 eV, r²SCAN's closest approach is off by a mean 5.4% (the mark was 5%, the signed mean is +3.7% and the worst 13%), CCSD(T)'s by 5.4% and the ZBL formula's by 9.7%. In its changes between pairs, of a mean 0.61 Å, r²SCAN is off by 21% (the mark was a third), with the right sign in 219 of the 222 over 0.1 Å.", "doubts": ["All the methods lack spin–orbit coupling, which is strong in Hf. In rough tests of six pairs with W, Pt, Pb or Bi (smeared r²SCAN without spin, in the double-zeta basis), it raised the repulsion by 8 to 48% at 2 to 5 eV, and moved it by up to 5% near 35 eV, and by at most 0.6% over 200 eV. So the last few eV are probably too low, and the free atom's spin needn't be the real one's.", "Some of these results are doubtful; see the notes after them."], "free_atoms_in_r²SCAN": {"Mg": {"spin": 0, "highest_filled_level_eV": -4.82}, "Hf": {"spin": 2, "highest_filled_level_eV": -3.78}}, "energies_eV": [{"distance_Å": 0.25, "r²SCAN": 8232.0, "LDA": 8220.5, "PBE0": 8230.3, "ωB97M-V": 8234.1, "Hartree–Fock": 8231.4, "MP2": 8229.4, "CCSD(T)": 8230.5, "ZBL": 8950.7, "Kr–C": 8447.8, "Molière": 8507.5}, {"distance_Å": 0.3, "r²SCAN": 5236.5, "LDA": 5227.2, "PBE0": 5234.8, "ωB97M-V": 5237.8, "Hartree–Fock": 5235.2, "MP2": 5231.4, "CCSD(T)": 5232.9, "ZBL": 5797.0, "Kr–C": 5477.9, "Molière": 5729.1}, {"distance_Å": 0.35, "r²SCAN": 3473.3, "LDA": 3465.9, "PBE0": 3472.2, "ωB97M-V": 3474.9, "Hartree–Fock": 3472.5, "MP2": 3468.0, "CCSD(T)": 3469.9, "ZBL": 3919.4, "Kr–C": 3700.4, "Molière": 4036.3}, {"distance_Å": 0.4, "r²SCAN": 2404.0, "LDA": 2397.3, "PBE0": 2403.3, "ωB97M-V": 2405.6, "Hartree–Fock": 2404.7, "MP2": 2399.0, "CCSD(T)": 2401.3, "ZBL": 2740.4, "Kr–C": 2579.3, "Molière": 2934.9}, {"distance_Å": 0.45, "r²SCAN": 1716.8, "LDA": 1710.6, "PBE0": 1716.3, "ωB97M-V": 1718.5, "Hartree–Fock": 1718.9, "MP2": 1712.3, "CCSD(T)": 1714.9, "ZBL": 1968.6, "Kr–C": 1843.8, "Molière": 2182.8}, {"distance_Å": 0.5, "r²SCAN": 1248.0, "LDA": 1242.3, "PBE0": 1247.7, "ωB97M-V": 1249.7, "Hartree–Fock": 1251.0, "MP2": 1243.9, "CCSD(T)": 1246.6, "ZBL": 1445.6, "Kr–C": 1345.9, "Molière": 1650.7}, {"distance_Å": 0.6, "r²SCAN": 681.3, "LDA": 676.8, "PBE0": 681.4, "ωB97M-V": 682.9, "Hartree–Fock": 684.6, "MP2": 677.5, "CCSD(T)": 679.9, "ZBL": 821.1, "Kr–C": 754.3, "Molière": 977.9}, {"distance_Å": 0.7, "r²SCAN": 393.6, "LDA": 389.6, "PBE0": 393.6, "ωB97M-V": 394.7, "Hartree–Fock": 397.0, "MP2": 390.3, "CCSD(T)": 392.3, "ZBL": 491.5, "Kr–C": 445.4, "Molière": 598.4}, {"distance_Å": 0.8, "r²SCAN": 243.4, "LDA": 239.9, "PBE0": 243.5, "ωB97M-V": 244.3, "Hartree–Fock": 246.9, "MP2": 241.0, "CCSD(T)": 242.6, "ZBL": 305.7, "Kr–C": 273.5, "Molière": 374.3}, {"distance_Å": 0.9, "r²SCAN": 159.0, "LDA": 155.8, "PBE0": 159.1, "ωB97M-V": 159.7, "Hartree–Fock": 162.2, "MP2": 157.3, "CCSD(T)": 158.7, "ZBL": 196.0, "Kr–C": 172.9, "Molière": 238.0}, {"distance_Å": 1.0, "r²SCAN": 106.0, "LDA": 104.0, "PBE0": 106.5, "ωB97M-V": 107.4, "Hartree–Fock": 109.2, "MP2": 106.1, "CCSD(T)": 107.0, "ZBL": 128.8, "Kr–C": 111.7, "Molière": 153.3}, {"distance_Å": 1.1, "r²SCAN": 70.67, "LDA": 68.98, "PBE0": 71.21, "ωB97M-V": 72.06, "Hartree–Fock": 73.84, "MP2": 70.89, "CCSD(T)": 71.8, "ZBL": 86.45, "Kr–C": 73.42, "Molière": 99.69}, {"distance_Å": 1.2, "r²SCAN": 47.42, "LDA": 46.07, "PBE0": 47.94, "ωB97M-V": 48.73, "Hartree–Fock": 50.15, "MP2": 47.79, "CCSD(T)": 48.59, "ZBL": 59.11, "Kr–C": 48.88, "Molière": 65.39}, {"distance_Å": 1.3, "r²SCAN": 32.27, "LDA": 31.2, "PBE0": 32.76, "ωB97M-V": 33.5, "Hartree–Fock": 34.56, "MP2": 32.65, "CCSD(T)": 33.43, "ZBL": 41.1, "Kr–C": 32.87, "Molière": 43.19}, {"distance_Å": 1.4, "r²SCAN": 22.43, "LDA": 21.3, "PBE0": 22.88, "ωB97M-V": 23.37, "Hartree–Fock": 24.31, "MP2": 22.43, "CCSD(T)": 23.14, "ZBL": 29.02, "Kr–C": 22.28, "Molière": 28.7}, {"distance_Å": 1.5, "r²SCAN": 15.76, "LDA": 14.65, "PBE0": 16.1, "ωB97M-V": 16.48, "Hartree–Fock": 17.43, "MP2": 15.65, "CCSD(T)": 16.31, "ZBL": 20.78, "Kr–C": 15.21, "Molière": 19.17}, {"distance_Å": 1.6, "r²SCAN": 11.25, "LDA": 10.31, "PBE0": 11.59, "ωB97M-V": 11.97, "Hartree–Fock": 12.78, "MP2": 11.22, "CCSD(T)": 11.68, "ZBL": 15.07, "Kr–C": 10.43, "Molière": 12.86}, {"distance_Å": 1.8, "r²SCAN": 6.038, "LDA": 5.477, "PBE0": 6.378, "ωB97M-V": 6.759, "Hartree–Fock": 7.226, "MP2": 6.247, "CCSD(T)": 6.586, "ZBL": 8.212, "Kr–C": 4.977, "Molière": 5.852}, {"distance_Å": 2.0, "r²SCAN": 3.084, "LDA": 2.721, "PBE0": 3.375, "ωB97M-V": 3.764, "Hartree–Fock": 4.162, "MP2": 3.643, "CCSD(T)": 3.725, "ZBL": 4.654, "Kr–C": 2.406, "Molière": 2.697}, {"distance_Å": 2.2, "r²SCAN": 1.384, "LDA": 0.889, "PBE0": 1.582, "ωB97M-V": 1.848, "Hartree–Fock": 2.244, "MP2": 2.007, "CCSD(T)": 1.788, "ZBL": 2.721, "Kr–C": 1.176, "Molière": 1.255}, {"distance_Å": 2.4, "r²SCAN": 0.424, "LDA": -0.088, "PBE0": 0.53, "ωB97M-V": 0.773, "Hartree–Fock": 1.205, "MP2": 1.034, "CCSD(T)": 0.71, "ZBL": 1.632, "Kr–C": 0.58, "Molière": 0.589}, {"distance_Å": 2.6, "r²SCAN": -0.123, "LDA": -0.553, "PBE0": -0.017, "ωB97M-V": 0.207, "Hartree–Fock": 0.721, "MP2": 0.838, "ZBL": 0.997, "Kr–C": 0.288, "Molière": 0.278}, {"distance_Å": 2.8, "r²SCAN": -0.365, "LDA": -0.722, "PBE0": -0.267, "ωB97M-V": -0.06, "Hartree–Fock": 0.438, "MP2": 0.058, "CCSD(T)": -0.151, "ZBL": 0.619, "Kr–C": 0.144, "Molière": 0.132}], "closest_approach": {"about": "The turning point of a head-on collision with that energy in the centre-of-mass frame, by interpolating each method's energies.", "values": [{"energy_eV": 1, "distance_Å": {"r²SCAN": 2.267, "LDA": 2.184, "PBE0": 2.296, "ωB97M-V": 2.346, "Hartree–Fock": 2.469, "MP2": 2.424, "CCSD(T)": 2.317, "ZBL": 2.599, "Kr–C": 2.246, "Molière": 2.26}, "formulas'_errors_in_%_of_r²SCAN's_distance": {"ZBL": 14.6, "Kr–C": -1.0, "Molière": -0.3}, "of_the_methods_but_Hartree–Fock": {"spread_in_%_of_r²SCAN's_distance": 10.6, "against_ZBL": "all stop the atoms closer together"}}, {"energy_eV": 3, "distance_Å": {"r²SCAN": 2.008, "LDA": 1.976, "PBE0": 2.034, "ωB97M-V": 2.068, "Hartree–Fock": 2.107, "MP2": 2.067, "CCSD(T)": 2.064, "ZBL": 2.163, "Kr–C": 1.939, "Molière": 1.972}, "formulas'_errors_in_%_of_r²SCAN's_distance": {"ZBL": 7.7, "Kr–C": -3.4, "Molière": -1.8}, "of_the_methods_but_Hartree–Fock": {"spread_in_%_of_r²SCAN's_distance": 4.6, "against_ZBL": "all stop the atoms closer together"}}, {"energy_eV": 10, "distance_Å": {"r²SCAN": 1.637, "LDA": 1.609, "PBE0": 1.648, "ωB97M-V": 1.661, "Hartree–Fock": 1.684, "MP2": 1.637, "CCSD(T)": 1.651, "ZBL": 1.734, "Kr–C": 1.611, "Molière": 1.663}, "formulas'_errors_in_%_of_r²SCAN's_distance": {"ZBL": 5.9, "Kr–C": -1.6, "Molière": 1.6}, "of_the_methods_but_Hartree–Fock": {"spread_in_%_of_r²SCAN's_distance": 3.2, "against_ZBL": "all stop the atoms closer together"}}, {"energy_eV": 30, "distance_Å": {"r²SCAN": 1.32, "LDA": 1.31, "PBE0": 1.324, "ωB97M-V": 1.33, "Hartree–Fock": 1.34, "MP2": 1.322, "CCSD(T)": 1.329, "ZBL": 1.39, "Kr–C": 1.323, "Molière": 1.389}, "formulas'_errors_in_%_of_r²SCAN's_distance": {"ZBL": 5.3, "Kr–C": 0.3, "Molière": 5.3}, "of_the_methods_but_Hartree–Fock": {"spread_in_%_of_r²SCAN's_distance": 1.5, "against_ZBL": "all stop the atoms closer together"}}, {"energy_eV": 100, "distance_Å": {"r²SCAN": 1.014, "LDA": 1.01, "PBE0": 1.016, "ωB97M-V": 1.018, "Hartree–Fock": 1.022, "MP2": 1.015, "CCSD(T)": 1.017, "ZBL": 1.063, "Kr–C": 1.026, "Molière": 1.099}, "formulas'_errors_in_%_of_r²SCAN's_distance": {"ZBL": 4.8, "Kr–C": 1.2, "Molière": 8.4}, "of_the_methods_but_Hartree–Fock": {"spread_in_%_of_r²SCAN's_distance": 0.8, "against_ZBL": "all stop the atoms closer together"}}, {"energy_eV": 300, "distance_Å": {"r²SCAN": 0.755, "LDA": 0.752, "PBE0": 0.755, "ωB97M-V": 0.756, "Hartree–Fock": 0.757, "MP2": 0.753, "CCSD(T)": 0.754, "ZBL": 0.804, "Kr–C": 0.781, "Molière": 0.848}, "formulas'_errors_in_%_of_r²SCAN's_distance": {"ZBL": 6.5, "Kr–C": 3.4, "Molière": 12.4}, "of_the_methods_but_Hartree–Fock": {"spread_in_%_of_r²SCAN's_distance": 0.4, "against_ZBL": "all stop the atoms closer together"}}, {"energy_eV": 1000, "distance_Å": {"r²SCAN": 0.536, "LDA": 0.535, "PBE0": 0.536, "ωB97M-V": 0.536, "Hartree–Fock": 0.536, "MP2": 0.535, "CCSD(T)": 0.535, "ZBL": 0.564, "Kr–C": 0.55, "Molière": 0.596}, "formulas'_errors_in_%_of_r²SCAN's_distance": {"ZBL": 5.3, "Kr–C": 2.7, "Molière": 11.2}, "of_the_methods_but_Hartree–Fock": {"spread_in_%_of_r²SCAN's_distance": 0.2, "against_ZBL": "all stop the atoms closer together"}}, {"energy_eV": 3000, "distance_Å": {"r²SCAN": 0.3693, "LDA": 0.369, "PBE0": 0.3693, "ωB97M-V": 0.3694, "Hartree–Fock": 0.3693, "MP2": 0.3691, "CCSD(T)": 0.3692, "ZBL": 0.387, "Kr–C": 0.3786, "Molière": 0.3964}, "formulas'_errors_in_%_of_r²SCAN's_distance": {"ZBL": 4.8, "Kr–C": 2.5, "Molière": 7.3}, "of_the_methods_but_Hartree–Fock": {"spread_in_%_of_r²SCAN's_distance": 0.1, "against_ZBL": "all stop the atoms closer together"}}]}, "momentum_transfer_cross_section": {"about": "The classical scattering integral of 1 − cos θ over the impact area, at that energy in the centre-of-mass frame, by our own quadrature. A calculated curve counts only where it's positive, so the pair's attraction is left out. The nuclear stopping is the energy that the moving atom loses to one at rest, integrated over the impact area, and so is that area times half its loss in a head-on collision. It's for the elements' mean masses, and leaves out electronic stopping.", "values": [{"energy_eV": 100, "area_Å²": {"r²SCAN": 3.81, "LDA": 3.78, "PBE0": 3.83, "ωB97M-V": 3.85, "Hartree–Fock": 3.89, "MP2": 3.81, "CCSD(T)": 3.84, "ZBL": 4.18, "Kr–C": 3.88, "Molière": 4.39}, "formulas'_errors_in_%_of_r²SCAN's_area": {"ZBL": 9.6, "Kr–C": 1.7, "Molière": 15.0}, "nuclear_stopping": {"Mg on Hf": {"energy_in_the_laboratory_eV": 114, "eV_Å²": {"r²SCAN": 91.4, "ZBL": 100.0}}, "Hf on Mg": {"energy_in_the_laboratory_eV": 834, "eV_Å²": {"r²SCAN": 671.0, "ZBL": 736.0}}}}, {"energy_eV": 300, "area_Å²": {"r²SCAN": 2.21, "LDA": 2.19, "PBE0": 2.21, "ωB97M-V": 2.21, "Hartree–Fock": 2.23, "MP2": 2.2, "CCSD(T)": 2.21, "ZBL": 2.46, "Kr–C": 2.32, "Molière": 2.72}, "formulas'_errors_in_%_of_r²SCAN's_area": {"ZBL": 11.6, "Kr–C": 5.0, "Molière": 23.0}, "nuclear_stopping": {"Mg on Hf": {"energy_in_the_laboratory_eV": 341, "eV_Å²": {"r²SCAN": 159.0, "ZBL": 177.0}}, "Hf on Mg": {"energy_in_the_laboratory_eV": 2503, "eV_Å²": {"r²SCAN": 1170.0, "ZBL": 1300.0}}}}, {"energy_eV": 1000, "area_Å²": {"r²SCAN": 1.13, "LDA": 1.12, "PBE0": 1.12, "ωB97M-V": 1.13, "Hartree–Fock": 1.13, "MP2": 1.12, "CCSD(T)": 1.12, "ZBL": 1.26, "Kr–C": 1.2, "Molière": 1.42}, "formulas'_errors_in_%_of_r²SCAN's_area": {"ZBL": 12.4, "Kr–C": 6.6, "Molière": 26.4}, "nuclear_stopping": {"Mg on Hf": {"energy_in_the_laboratory_eV": 1136, "eV_Å²": {"r²SCAN": 270.0, "ZBL": 303.0}}, "Hf on Mg": {"energy_in_the_laboratory_eV": 8344, "eV_Å²": {"r²SCAN": 1980.0, "ZBL": 2230.0}}}}, {"energy_eV": 3000, "area_Å²": {"r²SCAN": 0.567, "LDA": 0.565, "PBE0": 0.566, "ωB97M-V": 0.567, "Hartree–Fock": 0.567, "MP2": 0.565, "CCSD(T)": 0.566, "ZBL": 0.624, "Kr–C": 0.597, "Molière": 0.68}, "formulas'_errors_in_%_of_r²SCAN's_area": {"ZBL": 10.2, "Kr–C": 5.3, "Molière": 20.1}, "nuclear_stopping": {"Mg on Hf": {"energy_in_the_laboratory_eV": 3409, "eV_Å²": {"r²SCAN": 407.0, "ZBL": 449.0}}, "Hf on Mg": {"energy_in_the_laboratory_eV": 25031, "eV_Å²": {"r²SCAN": 2990.0, "ZBL": 3300.0}}}}]}, "electronic_states": {"about": "In r²SCAN. The screening is the energy as a share of the bare nuclei's repulsion. The spin is the excess of electrons with one spin over those with the other, or 2S. Where S² is well over S(S + 1), the determinant mixes several spin states, and its spin needn't be the true ground state's. Other methods' spins are given where their lowest configuration's differs. A dipole is positive if the second atom's end is. The next configuration's energy is over the lowest's, and is given only where one that was run lies within 1 eV. It has to differ in its numbers of σ, π, δ or φ electrons, or of doubly filled orbitals.", "values": [{"distance_Å": 0.25, "screening": 0.165, "electrons": "30 σ, 34 π, 16 δ, 4 φ", "spin": 2, "S²": 2.07, "highest_filled_level_eV": -4.65, "dipole_D": 0.59, "starts_tried": 11}, {"distance_Å": 0.3, "screening": 0.126, "electrons": "31 σ, 33 π, 16 δ, 4 φ", "spin": 2, "S²": 2.0, "highest_filled_level_eV": -3.47, "dipole_D": 0.42, "spin_in_other_methods": {"LDA": 0, "PBE0": 0, "ωB97M-V": 0, "MP2": 0, "CCSD(T)": 0}, "next_configuration_eV": 0.06, "starts_tried": 12}, {"distance_Å": 0.35, "screening": 0.0977, "electrons": "31 σ, 33 π, 16 δ, 4 φ", "spin": 2, "S²": 2.0, "highest_filled_level_eV": -3.54, "dipole_D": -0.12, "next_configuration_eV": 0.43, "starts_tried": 12}, {"distance_Å": 0.4, "screening": 0.0773, "electrons": "31 σ, 33 π, 16 δ, 4 φ", "spin": 2, "S²": 2.0, "highest_filled_level_eV": -3.7, "dipole_D": -0.54, "next_configuration_eV": 0.58, "starts_tried": 12}, {"distance_Å": 0.45, "screening": 0.0621, "electrons": "31 σ, 33 π, 16 δ, 4 φ", "spin": 2, "S²": 2.0, "highest_filled_level_eV": -3.84, "dipole_D": -1.13, "next_configuration_eV": 0.43, "starts_tried": 12}, {"distance_Å": 0.5, "screening": 0.0502, "electrons": "31 σ, 33 π, 16 δ, 4 φ", "spin": 2, "S²": 2.01, "highest_filled_level_eV": -3.73, "dipole_D": -2.07, "next_configuration_eV": 0.35, "starts_tried": 13}, {"distance_Å": 0.6, "screening": 0.0329, "electrons": "31 σ, 33 π, 16 δ, 4 φ", "spin": 2, "S²": 2.01, "highest_filled_level_eV": -3.44, "dipole_D": 1.22, "spin_in_other_methods": {"LDA": 0, "MP2": 0, "CCSD(T)": 0}, "next_configuration_eV": 0.26, "starts_tried": 18}, {"distance_Å": 0.7, "screening": 0.0221, "electrons": "32 σ, 32 π, 16 δ, 4 φ", "spin": 0, "S²": 0.0, "highest_filled_level_eV": -4.52, "dipole_D": 1.29, "next_configuration_eV": 0.99, "starts_tried": 16}, {"distance_Å": 0.8, "screening": 0.0157, "electrons": "32 σ, 32 π, 16 δ, 4 φ", "spin": 0, "S²": 0.0, "highest_filled_level_eV": -3.99, "dipole_D": 1.22, "next_configuration_eV": 0.84, "starts_tried": 16}, {"distance_Å": 0.9, "screening": 0.0115, "electrons": "32 σ, 32 π, 16 δ, 4 φ", "spin": 0, "S²": 0.0, "highest_filled_level_eV": -3.2, "dipole_D": 1.1, "spin_in_other_methods": {"Hartree–Fock": 4}, "next_configuration_eV": 0.13, "starts_tried": 19}, {"distance_Å": 1.0, "screening": 0.00852, "electrons": "32 σ, 34 π, 14 δ, 4 φ", "spin": 4, "S²": 6.08, "highest_filled_level_eV": -3.51, "dipole_D": 2.63, "next_configuration_eV": 0.46, "starts_tried": 17}, {"distance_Å": 1.1, "screening": 0.00625, "electrons": "32 σ, 34 π, 14 δ, 4 φ", "spin": 4, "S²": 6.13, "highest_filled_level_eV": -3.62, "dipole_D": 2.04, "next_configuration_eV": 0.92, "starts_tried": 18}, {"distance_Å": 1.2, "screening": 0.00457, "electrons": "32 σ, 34 π, 14 δ, 4 φ", "spin": 4, "S²": 6.17, "highest_filled_level_eV": -3.32, "dipole_D": 1.84, "next_configuration_eV": 0.63, "starts_tried": 19}, {"distance_Å": 1.3, "screening": 0.00337, "electrons": "32 σ, 34 π, 14 δ, 4 φ", "spin": 4, "S²": 6.21, "highest_filled_level_eV": -3.05, "dipole_D": 1.86, "next_configuration_eV": 0.27, "starts_tried": 21}, {"distance_Å": 1.4, "screening": 0.00252, "electrons": "33 σ, 34 π, 13 δ, 4 φ", "spin": 4, "S²": 6.02, "highest_filled_level_eV": -3.61, "dipole_D": 1.18, "spin_in_other_methods": {"LDA": 0, "ωB97M-V": 0, "MP2": 0, "CCSD(T)": 0}, "next_configuration_eV": 0.01, "starts_tried": 20}, {"distance_Å": 1.5, "screening": 0.0019, "electrons": "32 σ, 36 π, 12 δ, 4 φ", "spin": 0, "S²": 0.0, "highest_filled_level_eV": -3.29, "dipole_D": 1.47, "spin_in_other_methods": {"Hartree–Fock": 4}, "next_configuration_eV": 0.05, "starts_tried": 23}, {"distance_Å": 1.6, "screening": 0.00145, "electrons": "32 σ, 36 π, 12 δ, 4 φ", "spin": 0, "S²": 0.0, "highest_filled_level_eV": -3.31, "dipole_D": 1.41, "spin_in_other_methods": {"Hartree–Fock": 2}, "next_configuration_eV": 0.11, "starts_tried": 19}, {"distance_Å": 1.8, "screening": 0.000874, "electrons": "33 σ, 34 π, 13 δ, 4 φ", "spin": 4, "S²": 6.02, "highest_filled_level_eV": -3.76, "dipole_D": 1.38, "spin_in_other_methods": {"LDA": 2, "ωB97M-V": 2, "Hartree–Fock": 2, "MP2": 0, "CCSD(T)": 0}, "next_configuration_eV": 0.04, "starts_tried": 22}, {"distance_Å": 2.0, "screening": 0.000496, "electrons": "33 σ, 34 π, 13 δ, 4 φ", "spin": 4, "S²": 6.02, "highest_filled_level_eV": -3.58, "dipole_D": 1.02, "spin_in_other_methods": {"LDA": 2, "ωB97M-V": 2, "Hartree–Fock": 2, "CCSD(T)": 2}, "next_configuration_eV": 0.22, "starts_tried": 21}, {"distance_Å": 2.2, "screening": 0.000245, "electrons": "33 σ, 34 π, 13 δ, 4 φ", "spin": 4, "S²": 6.02, "highest_filled_level_eV": -3.41, "dipole_D": 0.82, "spin_in_other_methods": {"LDA": 2, "PBE0": 2, "ωB97M-V": 2, "Hartree–Fock": 2, "MP2": 2, "CCSD(T)": 2}, "next_configuration_eV": 0.11, "starts_tried": 25}, {"distance_Å": 2.4, "screening": 8.18e-05, "electrons": "34 σ, 34 π, 12 δ, 4 φ", "spin": 2, "S²": 2.48, "highest_filled_level_eV": -3.92, "dipole_D": 0.16, "next_configuration_eV": 0.03, "starts_tried": 23}, {"distance_Å": 2.6, "screening": -2.57e-05, "electrons": "34 σ, 34 π, 12 δ, 4 φ", "spin": 2, "S²": 2.35, "highest_filled_level_eV": -3.99, "dipole_D": 0.06, "next_configuration_eV": 0.13, "starts_tried": 24}, {"distance_Å": 2.8, "screening": -8.22e-05, "electrons": "34 σ, 34 π, 12 δ, 4 φ", "spin": 2, "S²": 2.25, "highest_filled_level_eV": -4.04, "dipole_D": 0.0, "next_configuration_eV": 0.23, "starts_tried": 24}]}, "convergence_with_the_basis": [{"distance_Å": 0.35, "r²SCAN_eV": {"double_zeta": 3516.1, "triple_zeta": 3473.3, "quadruple_zeta": 3468.3}, "triple_over_quadruple_in_%": 0.1}, {"distance_Å": 0.8, "r²SCAN_eV": {"double_zeta": 247.1, "triple_zeta": 243.4, "quadruple_zeta": 242.9}, "triple_over_quadruple_in_%": 0.2}, {"distance_Å": 1.3, "r²SCAN_eV": {"double_zeta": 32.56, "triple_zeta": 32.27, "quadruple_zeta": 32.15}, "triple_over_quadruple_in_%": 0.3}, {"distance_Å": 2.0, "r²SCAN_eV": {"double_zeta": 3.088, "triple_zeta": 3.084, "quadruple_zeta": 3.08}, "triple_over_quadruple_in_%": 0.1}], "against_VASP": {"about": "How close VASP's PAW files can come. These are other runs than those above: r²SCAN without spin and with Fermi smearing of 0.3 eV, for the pair and its atoms, so that both codes treat spin and occupations alike. The values are free energies. VASP had its PBE-made files, a cubic box of 11 Å and the stated cutoff. Its error is against PySCF with all electrons, and includes those of its frozen cores, its overlapping spheres, its cutoff and its box, and that of PySCF's basis. The box's reached 3.5% in tests with Cs, at 3 eV. VASP's error is given as a percentage only where the all-electron repulsion is over 3 eV. A null is a run that didn't converge or finish, as VASP's may not where its spheres overlap far.", "values": [{"distance_Å": 0.9, "all_electrons_eV": 158.4, "VASP_eV": {"Mg and Hf at 400 eV": 31.55, "Mg_pv and Hf_pv at 500 eV": 173.1, "Mg_sv_GW and Hf_sv_GW at 900 eV": 170.8}, "error_in_%": {"Mg and Hf at 400 eV": -80.1, "Mg_pv and Hf_pv at 500 eV": 9.3, "Mg_sv_GW and Hf_sv_GW at 900 eV": 7.8}}, {"distance_Å": 1.0, "all_electrons_eV": 106.0, "VASP_eV": {"Mg and Hf at 400 eV": 26.01, "Mg_pv and Hf_pv at 500 eV": 116.6, "Mg_sv_GW and Hf_sv_GW at 900 eV": 111.9}, "error_in_%": {"Mg and Hf at 400 eV": -75.5, "Mg_pv and Hf_pv at 500 eV": 10.0, "Mg_sv_GW and Hf_sv_GW at 900 eV": 5.5}}, {"distance_Å": 1.1, "all_electrons_eV": 71.43, "VASP_eV": {"Mg and Hf at 400 eV": 22.18, "Mg_pv and Hf_pv at 500 eV": 77.51, "Mg_sv_GW and Hf_sv_GW at 900 eV": 74.02}, "error_in_%": {"Mg and Hf at 400 eV": -68.9, "Mg_pv and Hf_pv at 500 eV": 8.5, "Mg_sv_GW and Hf_sv_GW at 900 eV": 3.6}}, {"distance_Å": 1.2, "all_electrons_eV": 48.01, "VASP_eV": {"Mg and Hf at 400 eV": 18.51, "Mg_pv and Hf_pv at 500 eV": 50.68, "Mg_sv_GW and Hf_sv_GW at 900 eV": 49.28}, "error_in_%": {"Mg and Hf at 400 eV": -61.4, "Mg_pv and Hf_pv at 500 eV": 5.6, "Mg_sv_GW and Hf_sv_GW at 900 eV": 2.6}}, {"distance_Å": 1.3, "all_electrons_eV": 32.32, "VASP_eV": {"Mg and Hf at 400 eV": 15.03, "Mg_pv and Hf_pv at 500 eV": 32.99, "Mg_sv_GW and Hf_sv_GW at 900 eV": 33.02}, "error_in_%": {"Mg and Hf at 400 eV": -53.5, "Mg_pv and Hf_pv at 500 eV": 2.1, "Mg_sv_GW and Hf_sv_GW at 900 eV": 2.2}}, {"distance_Å": 1.4, "all_electrons_eV": 21.97, "VASP_eV": {"Mg and Hf at 400 eV": 12.02, "Mg_pv and Hf_pv at 500 eV": 21.81, "Mg_sv_GW and Hf_sv_GW at 900 eV": 22.36}, "error_in_%": {"Mg and Hf at 400 eV": -45.3, "Mg_pv and Hf_pv at 500 eV": -0.7, "Mg_sv_GW and Hf_sv_GW at 900 eV": 1.8}}, {"distance_Å": 1.5, "all_electrons_eV": 15.17, "VASP_eV": {"Mg and Hf at 400 eV": 9.543, "Mg_pv and Hf_pv at 500 eV": 14.87, "Mg_sv_GW and Hf_sv_GW at 900 eV": 15.35}, "error_in_%": {"Mg and Hf at 400 eV": -37.1, "Mg_pv and Hf_pv at 500 eV": -1.9, "Mg_sv_GW and Hf_sv_GW at 900 eV": 1.2}}, {"distance_Å": 1.6, "all_electrons_eV": 10.66, "VASP_eV": {"Mg and Hf at 400 eV": 7.526, "Mg_pv and Hf_pv at 500 eV": 10.45, "Mg_sv_GW and Hf_sv_GW at 900 eV": 10.69}, "error_in_%": {"Mg and Hf at 400 eV": -29.4, "Mg_pv and Hf_pv at 500 eV": -1.9, "Mg_sv_GW and Hf_sv_GW at 900 eV": 0.3}}, {"distance_Å": 1.8, "all_electrons_eV": 5.477, "VASP_eV": {"Mg and Hf at 400 eV": 4.53, "Mg_pv and Hf_pv at 500 eV": 5.423, "Mg_sv_GW and Hf_sv_GW at 900 eV": 5.416}, "error_in_%": {"Mg and Hf at 400 eV": -17.3, "Mg_pv and Hf_pv at 500 eV": -1.0, "Mg_sv_GW and Hf_sv_GW at 900 eV": -1.1}}, {"distance_Å": 2.0, "all_electrons_eV": 2.791, "VASP_eV": {"Mg and Hf at 400 eV": 2.508, "Mg_pv and Hf_pv at 500 eV": 2.788, "Mg_sv_GW and Hf_sv_GW at 900 eV": 2.745}}, {"distance_Å": 2.2, "all_electrons_eV": 1.244, "VASP_eV": {"Mg and Hf at 400 eV": 1.165, "Mg_pv and Hf_pv at 500 eV": 1.258, "Mg_sv_GW and Hf_sv_GW at 900 eV": 1.225}}]}, "notes_on_the_results": {"doubts": ["CCSD(T) isn't given at 2.6 Å, where it probably missed its lowest state.", "At 2.4, 2.6 Å a coupled-cluster amplitude is over 0.25, so one determinant describes the pair poorly, and MP2 and CCSD(T) are less sure there."]}, "run_times": ["a free atom's levels in PySCF, in r²SCAN and then Hartree–Fock, to choose its frozen core, 2 runs (1 atoms): 2 to 20 s each on 16 vCPUs (AMD EPYC).", "all-electron runs of a free atom in PySCF: a search of its configurations in r²SCAN, and then LDA, PBE0, ωB97M-V, Hartree–Fock, MP2 and CCSD(T), 2 runs (1 atoms): 10 to 361 s each on 16 vCPUs (AMD EPYC).", "all-electron runs of the pair at each distance in PySCF: a search of its configurations in r²SCAN, and then LDA, PBE0, ωB97M-V, Hartree–Fock, MP2 and CCSD(T) (2 atoms): 7,026 s on 32 vCPUs (AMD EPYC).", "a search of the pair's configurations, in all-electron Hartree–Fock in PySCF (2 atoms): 7,951 s on 16 vCPUs (AMD EPYC).", "all-electron runs of a free atom in PySCF, from each high-spin filling of its s and d orbitals: r²SCAN, LDA, PBE0, ωB97M-V, Hartree–Fock, MP2 and CCSD(T) (1 atoms): 365 s on 16 vCPUs (Intel Xeon).", "all-electron r²SCAN single points without spin in PySCF, of the pair and its atoms (2 atoms): 179 s on 16 vCPUs (AMD EPYC)."]}